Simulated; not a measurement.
{"formula": "EuThF6", "space_group": "Cmme", "property": "electric field gradients and quadrupole couplings", "method": {"name": "r²SCAN", "program": "dft", "known_error": "In our tests on 74 crystals, none a known magnet or with a U, 83 quadrupole couplings lay typically 10% from the measured ones, but small ones can be far off, and in four salts with nearly degenerate d orbitals Fe's Mössbauer splittings were mostly 1.6 to 3 times too large."}, "notes": ["The gradients are for atoms at rest. Vzz is the tensor's principal value of largest size. A coupling is the size of eQVzz/h, for the isotope's tabulated quadrupole moment Q (Stone, IAEA, INDC(NDS)-0833, 2021). A site's number counts its element's sites in the structure's order.", "Spin–orbit coupling is left out, which can move the gradients at and beside Eu and Th. In our tests it moved some heavy elements' by next to nothing, and Bi's in Bi₂Se₃ by over half.", "We haven't compared a gradient at Eu with measurement, so the known error doesn't cover it.", "We haven't compared a gradient at Th with measurement, so the known error doesn't cover it.", "The gradients are those of the magnetic state, whose order, uneven filling of the orbitals or slight distortion can give a site a gradient or an asymmetry that the structure's symmetry forbids. Where it makes a site's atoms differ, the largest is given. An NQR line leaves out the hyperfine field of that order, which would split it.", "The remaining notes are on the crystal's structure and ground state.", "r²SCAN can make the volume of a compound of divalent Eu 5% too small.", "r²SCAN puts europium's filled 4f states too high, so the real gap may be much wider than r²SCAN's.", "With spin–orbit coupling a gap in r²SCAN is usually too narrow, so it needn't be nearer the real one than the gap without.", "r²SCAN can choose the wrong magnetic order, or give one to a crystal that really has none."], "caution": "The crystal's structure or ground state is in some doubt; see the notes after the results.", "values": {"sites": {"Eu": {"Vzz_1e21_V_per_m2": 6.87, "asymmetry": 0.46, "Vzz_axis": "along a", "isotope": "151Eu", "quadrupole_coupling_size_MHz": 150, "highest_NQR_line_MHz": 43.3}, "Th": {"Vzz_1e21_V_per_m2": 17.7, "asymmetry": 0.37, "isotope": "229Th", "quadrupole_coupling_size_MHz": 1335, "highest_NQR_line_MHz": 390}, "F1": {"Vzz_1e21_V_per_m2": -2.73, "asymmetry": 0.22}, "F2": {"Vzz_1e21_V_per_m2": 2.8, "asymmetry": 0.44}}}, "structure": {"cell": {"a": 8.152, "b": 11.442, "c": 5.601}, "sites": [["Eu", "4g", 0, 0.25, 0.4689], ["Th", "4a", 0.25, 0, 0], ["F", "8m", 0, 0.0867, 0.1591], ["F", "16o", 0.1823, 0.1326, 0.7205]], "relaxed_in": "r²SCAN", "starting_structure": "a calculated one, made by putting other elements into a structure from the Materials Project or the Crystallography Open Database and relaxing it with the learned potential PET-OMat"}, "ground_state": {"method": "r²SCAN", "program": "dft", "energy_above_hull_meV_per_atom": 13, "magnetic_order": "ferromagnetic", "kind_of_order_is_decided_in_this_method": false}, "notes_on_the_results": {"notes": ["The remaining notes are on the crystal's structure and ground state.", "The magnetic order is undecided, since the lowest states are too close to rank with confidence."]}, "run_times": {"this_property": ["r²SCAN single point with electric field gradients (16 atoms, 160 k-points, spin-polarised): 45 s on 16 vCPUs (Intel Xeon)."]}}